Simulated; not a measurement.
{"formula": "Fe4Al3Si", "space_group": "P4/mmm", "property": "optical response and colour of a metal", "method": {"name": "r²SCAN", "program": "dft", "known_error": "In our tests on 21 metals, its reflectance near 633 nm missed the measured one by 4 percentage points in the median, but by 19 to 28 in copper, TiN and AuAl₂, and in an earlier test by 38 in VN."}, "notes": ["The spectrum is that of independent particles, without local fields or spin–orbit coupling. The free electrons' damping isn't calculated, but taken as 0.1 eV. The transitions between bands are smeared by 0.1 eV, and their lifetimes, which would smooth peaks and dips, are left out.", "A reflectance is a flat surface's at normal incidence, and the colour is that of its mirror reflection in daylight. They and ε are means over polarisations. The film is free-standing and has that mean ε, and the sunlight is AM1.5G. The sphere is far smaller than the wavelength, and a value for a range is a mean over photon energy.", "These are the figures of the magnetic order that is given, and can change much with that order. The plasma energy and colour can be far off if the moments are false.", "The lowest plasmon is taken as the first energy at which ε₁ rises through zero with an ε₂ under 2, or under 5 if that zero is sharp. The strongest peak of energy loss can lie far higher. Over 8 eV ε₁ often grazes zero, so the plasmon can be many eV wide, and another zero could have counted. Its energy hasn't been tested against measurement.", "The remaining notes are on the crystal's structure and ground state.", "r²SCAN puts the magnetic metals Cr, Fe and Co too low in energy beside many of their compounds, so one that has been made can seem unstable, most of all where that element is among its competing phases.", "r²SCAN can give a metal moments that are too large, or that the real one lacks, and can choose the wrong order."], "values": {"unscreened_plasma_energy_of_free_electrons_eV": 2.87, "least_unscreened_plasma_energy_over_polarisations_eV": 1.8, "polarisation_of_plasmon_and_onset": "across c", "lowest_plasmon_eV": 20.24, "interband_onset_eV": null, "reflectance_percent": {"450 nm": 45, "550 nm": 47, "633 nm": 48, "650 nm": 48}, "permittivity_at_633_nm": {"ε1": 2.6, "ε2": 17}, "interband_ε2": {"0.5 eV": 74, "0.75 eV": 57, "1 eV": 29, "1.25 eV": 20, "1.5 eV": 20, "2 eV": 16, "3 eV": 13, "5 eV": 7.8}, "colour_CIELAB": {"L*": 74, "a*": 1, "b*": 2, "C*": 3}, "sunlight_absorbed_by_an_opaque_piece_percent": 47, "daylight_through_a_10_nm_film_percent": 29, "width_of_hyperbolic_range_eV": 0.0, "absorption_of_a_small_sphere_in_water_um2_per_um3": {"400 to 700 nm": 16, "700 to 1350 nm": 6.7}, "mean_interband_ε2_from_800_to_2500_nm": 37}, "structure": {"cell": {"a": 2.743, "c": 12.611}, "sites": [["Fe", "2g", 0, 0, 0.1407], ["Fe", "2g", 0, 0, 0.3947], ["Al", "1c", 0.5, 0.5, 0], ["Al", "2h", 0.5, 0.5, 0.2784], ["Si", "1d", 0.5, 0.5, 0.5]], "relaxed_in": "r²SCAN", "starting_structure": "a calculated one from the Alexandria database"}, "ground_state": {"method": "r²SCAN", "program": "dft", "energy_above_hull_meV_per_atom": 30, "magnetic_order": "antiferromagnetic"}, "notes_on_the_results": {"notes": ["The free electrons' plasma energy is 2.87 eV (3.3 across c and 1.8 along c). The plasmon is given for light polarised across c, where the crystal conducts best. That polarisation's ε₁ first rises through zero at 1.64 eV, but with an ε₂ of 17 that is too damped to count as a plasmon. The lowest zero that is sharp, or has little loss, is the plasmon at 20.24 eV.", "Up to 8 eV, the mean ε₂ of the transitions between bands has a local peak of 11 at 6.6 eV. For light polarised across c, the ε₂ of the transitions between bands is already over 1 at 0.3 eV, the lowest energy that is looked at, so no onset is given. A clear window, in which it stays under 1 just above the plasmon, is looked for only where the plasmon lies under 5 eV.", "At 633 nm, depending on the polarisation, it reflects 47% across c and 52% along c, a contrast of 5 points.", "Between 0.5 and 5 eV, a small sphere of it in water absorbs with its most prominent peak at 4.00 eV, where its cross-section for each volume is 40 μm² per μm³ and ε is 0.33 + 6.3i for the polarisation that absorbs most. The sphere's plasmon needs ε₁ near −3.5 and a small ε₂.", "From 3.19 eV to 3.96 eV, ε₁ is negative for one polarisation and positive for another, and that is the widest of several such stretches. But to count as hyperbolic it has to be larger in size than ε₂ in both, and no such range is 0.05 eV wide. Within that stretch it comes nearest at 3.56 eV, where ε is 3.8 + 11i across c and −3.8 + 11i along c."]}, "run_times": {"this_property": ["r²SCAN single point with independent-particle optics (16 atoms, 450 k-points, 102 empty bands, spin-polarised): 49 min on 16 vCPUs (Intel Xeon)."]}}